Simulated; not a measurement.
{"material": "amorphous Si₆₈B₂₀Zr₁₂ oxide", "family": "silicate glasses and oxynitrides", "design": {"base": "Si", "second": "B", "second_percent": 20, "third": "Zr", "third_percent": 12, "fourth": null, "fourth_percent": 0, "nitrogen": 0}, "nominal_atomic_percent": {"B": 6.9, "O": 65.52, "Si": 23.45, "Zr": 4.14}, "method": "One cell of this glass, which learned potentials quenched from the melt and DFT then relaxed. One cell's values scatter about the glass's. Springs kept the hot anions from pairing. So fast a quench leaves more disorder than a real glass has, and the composition may really crystallise or unmix. VASP then calculated the cells in r²SCAN+rVV10 at one k-point, without spin. A cell counts as relaxed if no force is over 0.15 eV/Å. A learned potential proposes how the ions follow a strain or a field, and directions in which it slides are pinned. That can leave one cell's modulus a fifth too high. The moduli are Voigt's averages, an upper bound. Neighbours are counted within 1.32 times the cation's usual distance to its three nearest anions, and their means are over the cations. The mean bond length averages each kind of bond's median. The formation energy is from the elements' crystals and molecules, whose runs had their own cutoff and k-meshes, with no correction. The electrons' responses are plain r²SCAN's. The spectrum is of independent electrons on a finer mesh, with the empty bands raised by HSE06's shift. Tauc's line is fitted where α is 30,000 to 100,000 per cm, and no gap is given where it ends well below the cells' lowest transitions. The index is at 633 nm, from ε∞ in a finite field, with that spectrum's dispersion.", "check_against_measurements": {"summary": "Against measurements on dense films and bulk glasses of oxides and oxynitrides, this method's mean error, and its root-mean-square error in a change, were: density 1% low and 5% (45 cases); Young's modulus 18% low and 21% (29 cases); index 1% high and 3% (34 cases); dielectric constant κ 3% low and 37% (76 cases); Tauc gap 13% low and 23% (31 cases, and 1 with no value). Over amorphous materials of all sorts, they were 1% high and 2% for 50 bond lengths, and 1% high and 13% for 53 coordination numbers. No formation energy or thermal conductivity was compared.", "properties": {"density": {"bar": "met", "least_change_taken_as_resolved": "12%"}, "Young's modulus": {"bar": "missed, with an error in a change of 21% (23% among films), against a bar of 11% and 64% for predicting no change", "least_change_taken_as_resolved": "26%"}, "refractive index": {"bar": "missed, with an error in a change of 4.1% among films, against a bar of 3.5% and 19% for predicting no change", "least_change_taken_as_resolved": "7%"}, "dielectric constant κ": {"bar": "missed, with an error in a change of 37% (45% among films), against a bar of 15% and 90% for predicting no change", "least_change_taken_as_resolved": "57%"}, "Tauc gap": {"bar": "missed, with an error in a change of 23%, against a bar of 9% and 39% for predicting no change", "least_change_taken_as_resolved": "26%"}, "mean bond length": {"bar": "missed, with an error in a change of 2.7% among films, against a bar of 2% and 22% for predicting no change", "least_change_taken_as_resolved": "4%"}, "mean coordination number": {"bar": "missed, with an error in a change of 13% (15% among films), against a bar of 10% and 69% for predicting no change", "least_change_taken_as_resolved": "17%"}}}, "atoms_in_the_cell": {"B": 6, "O": 65, "Si": 23, "Zr": 5}, "density_g_per_cm3": 2.433, "youngs_modulus_gpa": 50.618, "mean_coordination": 3.971, "mean_bond_length_angstrom": 1.654, "formation_energy_ev_per_atom": -2.994, "bulk_modulus_gpa": 31.521, "shear_modulus_gpa": 20.537, "failures": [], "structure_from_the_learned_potential": {"cubic_cell_side_angstrom": 11.458, "positions_angstrom": {"B": [[2.447, 3.768, 2.907], [4.653, 0.197, 3.174], [5.435, 2.582, 3.337], [8.809, 0.493, 3.874], [4.487, 7.213, 8.848], [8.363, 10.895, 8.695]], "O": [[10.086, 11.448, 1.116], [0.076, 2.113, 1.614], [5.421, 2.906, 2.021], [9.316, 10.939, 7.651], [10.541, 6.592, 2.24], [0.961, 10.901, 2.182], [8.988, 2.401, 1.081], [9.67, 4.841, 0.02], [2.159, 3.425, 8.722], [9.814, 1.295, 3.412], [7.213, 4.509, 6.894], [9.048, 4.51, 2.569], [1.213, 1.046, 4.274], [1.095, 8.239, 6.279], [9.786, 4.854, 6.448], [4.348, 3.633, 7.214], [3.918, 8.238, 5.896], [0.93, 5.31, 6.563], [3.666, 5.791, 5.56], [1.19, 3.545, 11.244], [8.963, 4.861, 8.904], [9.035, 2.601, 7.476], [7.475, 9.017, 3.09], [8.987, 8.893, 5.912], [11.105, 10.375, 5.779], [5.195, 1.311, 3.757], [6.25, 1.924, 11.167], [10.264, 2.852, 9.966], [0.118, 5.055, 9.51], [1.898, 10.014, 4.494], [0.098, 2.987, 5.671], [3.863, 7.317, 3.356], [4.337, 10.357, 7.498], [5.947, 6.601, 4.987], [7.811, 0.188, 3.002], [2.604, 5.081, 2.601], [3.849, 1.351, 8.459], [10.943, 8.927, 1.361], [0.481, 0.796, 9.042], [1.605, 7.458, 2.042], [11.391, 8.422, 3.916], [1.93, 1.092, 11.339], [4.96, 11.041, 10.036], [7.047, 10.446, 0.815], [4.763, 4.218, 11.289], [4.943, 6.535, 9.941], [6.278, 9.193, 5.925], [5.358, 7.976, 8.121], [3.188, 7.089, 8.417], [0.478, 10.449, 11.004], [11.043, 5.133, 4.244], [7.226, 10.292, 8.884], [8.802, 0.022, 5.156], [7.209, 4.239, 0.643], [8.707, 0.383, 9.703], [3.322, 0.135, 2.954], [2.391, 2.041, 6.444], [8.721, 6.514, 4.224], [5.664, 3.527, 4.301], [3.881, 6.56, 0.876], [2.613, 5.441, 10.359], [2.517, 10.725, 9.399], [2.497, 2.798, 1.934], [5.4, 10.584, 2.832], [2.284, 3.443, 4.221]], "Si": [[1.54, 4.347, 9.906], [3.939, 11.227, 8.819], [9.795, 5.703, 3.367], [2.961, 6.595, 2.197], [11.357, 10.437, 1.046], [10.115, 4.463, 9.974], [4.405, 7.072, 4.836], [0.063, 7.841, 2.402], [5.909, 3.277, 0.517], [1.499, 2.356, 5.146], [1.443, 2.342, 0.791], [6.96, 10.387, 2.424], [1.361, 0.07, 10.177], [8.743, 4.017, 1.07], [9.517, 10.375, 6.093], [8.7, 4.188, 7.433], [10.077, 1.463, 1.807], [5.047, 9.033, 6.907], [11.199, 4.579, 5.751], [4.074, 5.656, 10.998], [3.188, 2.628, 7.728], [0.624, 9.247, 5.132], [1.855, 11.265, 3.472]], "Zr": [[10.107, 1.442, 8.679], [5.514, 4.555, 5.922], [6.732, 0.032, 10.652], [2.231, 6.75, 6.759], [7.589, 8.051, 4.789]]}}, "structure_relaxed_by_dft": {"cubic_cell_side_angstrom": 11.462, "positions_angstrom": {"B": [[2.441, 3.777, 2.915], [4.644, 0.193, 3.175], [5.43, 2.581, 3.341], [8.809, 0.496, 3.872], [4.51, 7.209, 8.852], [8.363, 10.911, 8.685]], "O": [[10.08, 11.447, 1.124], [0.083, 2.103, 1.604], [5.428, 2.905, 2.024], [9.315, 10.951, 7.641], [10.537, 6.586, 2.244], [0.947, 10.902, 2.181], [8.993, 2.399, 1.08], [9.686, 4.831, 0.03], [2.154, 3.426, 8.721], [9.82, 1.299, 3.415], [7.213, 4.536, 6.897], [9.051, 4.496, 2.581], [1.214, 1.034, 4.28], [1.095, 8.212, 6.252], [9.801, 4.865, 6.471], [4.343, 3.654, 7.218], [3.926, 8.246, 5.911], [0.949, 5.282, 6.57], [3.663, 5.799, 5.55], [1.188, 3.549, 11.246], [8.954, 4.861, 8.922], [9.021, 2.611, 7.474], [7.5, 9.037, 3.112], [9.002, 8.876, 5.941], [11.115, 10.366, 5.785], [5.172, 1.314, 3.762], [6.26, 1.933, 11.161], [10.265, 2.845, 9.961], [0.114, 5.052, 9.511], [1.905, 10.006, 4.484], [0.091, 2.973, 5.685], [3.853, 7.329, 3.361], [4.351, 10.367, 7.51], [5.946, 6.615, 4.994], [7.8, 0.211, 3.004], [2.6, 5.096, 2.626], [3.857, 1.36, 8.46], [10.943, 8.923, 1.343], [0.493, 0.817, 9.045], [1.595, 7.458, 2.044], [11.379, 8.438, 3.902], [1.953, 1.1, 11.34], [4.967, 11.061, 10.048], [7.051, 10.456, 0.821], [4.758, 4.215, 11.299], [4.958, 6.531, 9.95], [6.285, 9.204, 5.916], [5.377, 7.978, 8.12], [3.211, 7.08, 8.412], [0.479, 10.473, 11.007], [11.047, 5.121, 4.252], [7.225, 10.304, 8.877], [8.81, 11.451, 5.141], [7.214, 4.24, 0.647], [8.712, 0.403, 9.694], [3.314, 0.128, 2.937], [2.397, 2.04, 6.445], [8.725, 6.505, 4.236], [5.657, 3.533, 4.309], [3.876, 6.558, 0.878], [2.618, 5.442, 10.356], [2.522, 10.736, 9.398], [2.501, 2.816, 1.933], [5.402, 10.584, 2.845], [2.271, 3.441, 4.227]], "Si": [[1.538, 4.349, 9.908], [3.947, 11.241, 8.827], [9.798, 5.692, 3.373], [2.955, 6.602, 2.198], [11.354, 10.439, 1.042], [10.117, 4.459, 9.982], [4.403, 7.091, 4.838], [0.05, 7.842, 2.392], [5.91, 3.281, 0.522], [1.495, 2.348, 5.15], [1.455, 2.347, 0.79], [6.963, 10.4, 2.434], [1.37, 0.083, 10.181], [8.747, 4.013, 1.076], [9.526, 10.366, 6.096], [8.699, 4.204, 7.443], [10.085, 1.463, 1.808], [5.061, 9.044, 6.914], [11.206, 4.569, 5.762], [4.078, 5.656, 11.003], [3.186, 2.635, 7.73], [0.627, 9.244, 5.122], [1.852, 11.261, 3.465]], "Zr": [[10.117, 1.451, 8.659], [5.513, 4.571, 5.922], [6.747, 0.04, 10.661], [2.235, 6.739, 6.769], [7.603, 8.05, 4.803]]}}, "run_times": ["melt and quench on the learned potential PET-MAD-S 1.6 (with VASP's single points, to correct its pressure), 6 runs (96 to 101 atoms): 5,533 to 7,854 s each on 4 vCPUs (AMD EPYC).", "r²SCAN+rVV10 relaxation in VASP, 6 runs (96 to 101 atoms): 275 to 1,047 s each on 16 vCPUs (AMD EPYC, Intel Xeon).", "r²SCAN response to a field in VASP, 4 runs (96 to 101 atoms): 744 to 2,463 s each on 16 vCPUs (AMD EPYC, Intel Xeon).", "r²SCAN response to a field in VASP (again, by damped steps, as the Born charges had missed their sum rule), 3 runs (96 to 101 atoms): 1,259 to 2,953 s each on 16 vCPUs (AMD EPYC).", "r²SCAN+rVV10 force constants in VASP, 4 runs (96 to 101 atoms): 366 to 901 s each on 16 vCPUs (AMD EPYC, Intel Xeon).", "r²SCAN+rVV10 elastic constants in VASP, 6 runs (96 to 101 atoms): 624 to 1,727 s each on 16 vCPUs (AMD EPYC, Intel Xeon).", "HSE06 levels in VASP, 4 runs (96 to 101 atoms): 109 to 240 s each on 16 vCPUs (AMD EPYC, Intel Xeon).", "r²SCAN optical spectrum in VASP, 4 runs (96 to 101 atoms): 555 to 709 s each on 16 vCPUs (AMD EPYC, Intel Xeon)."]}